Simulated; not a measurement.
{"formula": "Zr5Bi3S", "space_group": "P6_3/mcm", "property": "optical response and colour of a metal", "method": {"name": "r²SCAN", "program": "dft", "known_error": "In our tests on 21 metals, its reflectance near 633 nm missed the measured one by 4 percentage points in the median, but by 19 to 28 in copper, TiN and AuAl₂, and in an earlier test by 38 in VN."}, "notes": ["The spectrum is that of independent particles, without local fields or spin–orbit coupling. The free electrons' damping isn't calculated, but taken as 0.1 eV. The transitions between bands are smeared by 0.1 eV, and their lifetimes, which would smooth peaks and dips, are left out.", "A reflectance is a flat surface's at normal incidence, and the colour is that of its mirror reflection in daylight. They and ε are means over polarisations. The film is free-standing and has that mean ε, and the sunlight is AM1.5G. The sphere is far smaller than the wavelength, and a value for a range is a mean over photon energy.", "The lowest plasmon is taken as the first energy at which ε₁ rises through zero with an ε₂ under 2, or under 5 if that zero is sharp. The strongest peak of energy loss can lie far higher. Over 8 eV ε₁ often grazes zero, so the plasmon can be many eV wide, and another zero could have counted. Its energy hasn't been tested against measurement."], "structure": {"cell": {"a": 8.611, "c": 6.202}, "sites": [["Zr", "4d", "1/3", "2/3", 0], ["Zr", "6g", 0.2446, 0, 0.25], ["Bi", "6g", 0.6011, 0, 0.25], ["S", "2b", 0, 0, 0]], "relaxed_in": "r²SCAN", "starting_structure": "a guess, made by putting other elements into another crystal's structure, and relaxing or resizing it with learned potentials"}, "values": {"unscreened_plasma_energy_of_free_electrons_eV": 2.74, "least_unscreened_plasma_energy_over_polarisations_eV": 2.24, "polarisation_of_plasmon_and_onset": "along c", "lowest_plasmon_eV": 17.49, "interband_onset_eV": null, "reflectance_percent": {"450 nm": 45, "550 nm": 50, "633 nm": 56, "650 nm": 58}, "permittivity_at_633_nm": {"ε1": -2.9, "ε2": 18}, "interband_ε2": {"0.5 eV": 62, "0.75 eV": 39, "1 eV": 35, "1.25 eV": 42, "1.5 eV": 34, "2 eV": 17, "3 eV": 12, "5 eV": 13}, "plasmonic_quality_−ε1/ε2_at_633_nm": 0.16, "colour_CIELAB": {"L*": 76, "a*": 3, "b*": 5, "C*": 6}, "sunlight_absorbed_by_an_opaque_piece_percent": 43, "daylight_through_a_10_nm_film_percent": 28, "width_of_hyperbolic_range_eV": 0.0, "absorption_of_a_small_sphere_in_water_um2_per_um3": {"400 to 700 nm": 17, "700 to 1350 nm": 4.1}, "mean_interband_ε2_from_800_to_2500_nm": 41}, "ground_state": {"method": "r²SCAN", "program": "dft", "energy_above_hull_meV_per_atom": 8, "magnetic_order": "none"}, "notes_on_the_results": {"notes": ["The free electrons' plasma energy is 2.74 eV (2.2 across c and 3.5 along c). The plasmon is given for light polarised along c, where the crystal conducts best. That polarisation's ε₁ first rises through zero at 1.01 eV, but with an ε₂ of 26 that is too damped to count as a plasmon. The lowest zero that is sharp, or has little loss, is the plasmon at 17.49 eV.", "For light polarised along c, the ε₂ of the transitions between bands is already over 1 at 0.3 eV, the lowest energy that is looked at, so no onset is given. A clear window, in which it stays under 1 just above the plasmon, is looked for only where the plasmon lies under 5 eV.", "At 633 nm, by axis, ε is −5.7 + 16i across c and 2.7 + 20i along c. Depending on the polarisation, it reflects 58% across c and 52% along c, a contrast of 6 points.", "The absorption of a small sphere of it in water has no strong, clear peak between 0.5 and 5 eV, but rises to 42 μm² per μm³ by 5 eV. The sphere's plasmon needs ε₁ near −3.5 and a small ε₂.", "From 0.37 eV to 1.00 eV, ε₁ is negative for one polarisation and positive for another, and that is the widest of several such stretches. But to count as hyperbolic it has to be larger in size than ε₂ in both, and no such range is 0.05 eV wide. Within that stretch it comes nearest at 0.80 eV, where ε is 16 + 38i across c and −17 + 39i along c."]}, "run_times": {"this_property": ["r²SCAN single point with independent-particle optics (18 atoms, 175 k-points, 275 bands, k·p interpolation between the k-points): 4.8 min on 4 vCPUs (Intel Xeon)."]}}